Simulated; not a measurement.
{"formula": "Sr2InSbP", "space_group": "P2_1/m", "property": "band gap", "method": {"name": "HSE06, without phonons or spin–orbit coupling, but for the values that name the coupling", "program": "dft", "known_error": "In our tests HSE06 closed several narrow gaps, of up to 0.3 eV, and an optical one of 0.75 eV. A zero can also be false where the real crystal has a lower symmetry."}, "structure": {"cell": {"a": 8.001, "b": 4.403, "c": 9.678, "beta": 107.35}, "sites": [["Sr", "2e", 0.1932, 0.25, 0.462], ["Sr", "2e", 0.1947, 0.25, 0.8958], ["In", "2e", 0.4942, 0.25, 0.2982], ["Sb", "2e", 0.7389, 0.25, 0.8195], ["P", "2e", 0.8127, 0.25, 0.3175]], "relaxed_in": "r²SCAN+rVV10", "starting_structure": "a calculated one from the Alexandria database"}, "values": {"band_gap_eV": 0.0, "band_gap_with_spin_orbit_eV": 0.0}, "ground_state": {"method": "r²SCAN+rVV10", "program": "dft", "energy_above_hull_meV_per_atom": 121, "band_gap_eV": 0.0, "band_gap_with_spin_orbit_eV": 0.0, "magnetic_order": "none"}, "notes_on_the_results": {"notes": ["When HSE06 is made self-consistent with spin–orbit coupling, there is still no gap."]}, "run_times": {"this_property": ["HSE06 single point with band energies (10 atoms, 50 k-points, bands at 10 k-points): 20 s on 16 vCPUs (AMD EPYC).", "r²SCAN+SOC single point with band energies (10 atoms, 96 k-points, with a search for the band edges over many further k-points): 17 s on 16 vCPUs (AMD EPYC).", "HSE06+SOC single point with band energies (10 atoms, 50 k-points, bands at 3 k-points): 1.7 min on 32 vCPUs (AMD EPYC).", "r²SCAN single point (10 atoms, 32 k-points): 9 s on 4 vCPUs (AMD EPYC).", "r²SCAN single point (10 atoms, 280 k-points): 11 s on 16 vCPUs (AMD EPYC).", "r²SCAN single point with band energies (10 atoms, 144 k-points, bands at 213 k-points): 14 s on 16 vCPUs (AMD EPYC).", "Together these used 72 vCPU-minutes."]}}